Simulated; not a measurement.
{"formula": "RbGdBeSe3", "space_group": "Cmcm", "property": "magnetic ground state among collinear orders", "method": {"name": "r²SCAN+rVV10", "program": "dft", "known_error": "On compounds whose moments are Gd's in our tests, it told rightly whether a magnet has a net moment or is an antiferromagnet in 74 of 88, and gave a net moment to 14 of the 68 antiferromagnets. Its competing phases and elements may have used any of our builds. Put on one zero, their energies agreed within 0.13 meV per atom in nine of ten, but about one magnetic run in fifty ended in another state."}, "notes": ["The moments are spins alone, and a site's is that within a sphere whose radius is about 0.4 of its atom's shortest bond.", "The gap in r²SCAN+rVV10 is typically 20 to 30% too narrow, by our tests."], "caution": "Some of these results are doubtful; see the notes after them.", "structure": {"cell": {"a": 4.051, "b": 14.943, "c": 10.888}, "sites": [["Rb", "4c", 0, 0.2616, 0.25], ["Gd", "4a", 0, 0, 0], ["Be", "4c", 0, 0.5428, 0.25], ["Se", "4c", 0, 0.9478, 0.25], ["Se", "8f", 0, 0.3773, 0.5779]], "relaxed_in": "r²SCAN+rVV10", "starting_structure": "a calculated one from the Open Quantum Materials Database"}, "values": {"magnetic_order": "antiferromagnetic", "kind_of_order_is_decided_in_this_method": true, "net_moment_μB_per_formula_unit": 0.0, "site_moments_μB": {"Gd": [6.97, -6.97]}, "list_of_orders": [{"order": "the ground state's order (spins opposed in all of the Gd–Gd pairs at 4.05 Å, all at 5.44 Å and half at 7.74 Å)", "energy_meV_per_magnetic_atom": -2.7}, {"order": "spins opposed in all of the Gd–Gd pairs at 4.05 Å, half at 5.44 Å and half at 7.74 Å", "energy_meV_per_magnetic_atom": -1.9}, {"order": "spins opposed in none of the Gd–Gd pairs at 4.05 Å, all at 5.44 Å and none at 7.74 Å", "energy_meV_per_magnetic_atom": -1.6}, {"order": "spins opposed in none of the Gd–Gd pairs at 4.05 Å, all at 5.44 Å and all at 7.74 Å", "energy_meV_per_magnetic_atom": -1.6}, {"order": "parallel spins", "energy_meV_per_magnetic_atom": 0}]}, "ground_state": {"method": "r²SCAN+rVV10", "program": "dft", "energy_above_hull_meV_per_atom": 44}, "notes_on_the_results": {"notes": ["By their coarse meshes of k-points, the list's energies can be several meV off.", "Spins are opposed in all of the Gd–Gd pairs at 4.05 Å and in all at 5.44 Å. The spins form alternating (112) layers, 3.2 Å apart. The pairs that Se bridges at over 140° are Gd–Se–Gd at 5.44 Å (148°), all opposed.", "This is the lowest state found from nine collinear starts. The list's distances and energies, per Gd, are from rougher runs with fewer k-points, on the structure relaxed from parallel spins. With the full k-points, and relaxed only where that promised a gain, this state lies 2.5 meV per Gd below parallel spins. Relaxing this order promised next to no gain, so its structure is the one to which the parallel start relaxed. The list leaves out further states, from −1.0 up."]}}